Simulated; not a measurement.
{"formula": "SrMgIn", "space_group": "P4/nmm", "property": "Bader charges", "method": {"name": "r²SCAN, with Bader's analysis of the density", "program": "our DFT code", "known_error": "In our tests on over 100 crystals, our DFT code's and VASP's mean charges of an element differed by 0.01 e in the median, and by about 0.3 e at most, in perchlorates, where our DFT code's match a calculation with all the electrons."}, "notes": ["A Bader charge is not an oxidation state: in a salt it's usually smaller, and in an alloy it also counts how the atoms share the space.", "Our own script averages the atoms' charges, and gives any maximum of the density on a bond between two like atoms of a non-metal or metalloid to those atoms.", "Electrons between the atoms, as in an electride, count as an atom's unless the density has a maximum there."], "caution": "The crystal's structure or ground state is in some doubt; see the notes after the results.", "structure": {"origin_choice": 2, "cell": {"a": 4.823, "c": 8.046}, "sites": [["Sr", "2c", 0.25, 0.25, 0.3355], ["Mg", "2a", 0.75, 0.25, 0], ["In", "2c", 0.25, 0.25, 0.7782]], "relaxed_in": "r²SCAN", "starting_structure": "a calculated one from the Alexandria database"}, "values": {"mean_charges_e": {"Sr": 1.3, "Mg": 1.24, "In": -2.55}, "mean_basin_volumes_Å3": {"Sr": 23.9, "Mg": 10.5, "In": 59.1}}, "ground_state": {"method": "r²SCAN", "program": "our DFT code", "energy_above_hull_meV_per_atom": 0, "magnetic_order": "none"}, "notes_on_the_results": {"notes": ["The remaining notes are on the crystal's structure and ground state.", "Learned potentials relaxed some other structures of this formula and put them higher, and DFT didn't calculate them, so one may still be lower."]}, "run_times": {"this_property": ["Our DFT code, r²SCAN single point with Bader charges (6 atoms, 486 k-points): 16 s on 4 vCPUs (AMD EPYC)."]}}